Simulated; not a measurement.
{"molecule": "SeEt2", "what": "The cross section and rate for the ionisation of diethylselenium by electrons, with its polarisability, in the gas", "formula": "C4H10Se", "ligands": {"Et": "ethyl"}, "about": "Each species is calculated as one molecule in vacuum, in its lowest form found. Molecules are chosen to fill series, and some have never been made.", "series": ["The ions of MEt2, in the gas", "The ions of SeEtX, in the gas", "The ions of SeX2, in the gas", "The ions of SeH₂₋ₙEtₙ, in the gas", "The ions of SeEt₂₋ₙFₙ, in the gas", "The ions of SeEt₂₋ₙClₙ, in the gas"], "method": {"structure": "The lowest form found of the neutral, a singlet, from starts that the learned potential OrbMol-v2 proposed. It was relaxed in ωB97X-D3(BJ), in PySCF.", "cross_section": "The binary-encounter-Bethe (BEB) model of Kim and Rudd (Phys. Rev. A 50, 3954), a formula with no fitted constant, on the binding and kinetic energies of Hartree–Fock orbitals from PySCF 2.15.1. Those are in def2-TZVP. The level with the largest share (95%) of the orbital that ωB97X-D3(BJ)'s ion lacks is moved to ωB97M-V's vertical ionisation energy, as is any that lies above that, and the others keep Hartree–Fock's energies, which are often too deep. The rates depend strongly on those levels, so they're rougher than the peak. It's the total over all the ions that a collision gives, but leaves out excitation followed by autoionisation. Orbitals of like energies are listed together. Atoms beyond Ne have that basis uncontracted, and SBKJC core potentials, after Huo and Kim (Chem. Phys. Lett. 319, 576). Ionisation from those cores is left out.", "on_G₀W₀'s_levels": "The same sum, on ωB97X-D3(BJ)'s orbitals in that basis, with their binding energies from PySCF's G₀W₀ (density-fitted, by analytic continuation), and with no level moved. Each estimates a band of the photoelectron spectrum, without spin–orbit coupling, though beyond about 20 eV a real band often breaks up into satellites. Levels that DFT puts deeper than 40 eV only keep DFT's energies, and are marked so. A level's make-up is Löwdin's, in the free atoms' orbitals.", "dipole_and_polarisability": "ωB97M-V without its VV10 term, in PySCF, with all electrons in x2c-TZVPPall and diffuse functions. The polarisability is the electronic part alone, from the dipole in small static fields."}, "checks_against_measurements": ["On 13 measured peak cross sections of main-group molecules (etchants, CO2 and halides of Si, Ga, Ge and Sn), BEB on Hartree–Fock's levels is off by a mean of 1.54 Å² (20.6%), and it misses the limits that were set beforehand (20% in values, 50% in their differences, and 85% of those with the right sign). Its mean signed error is -9.8%, and its largest is 3.71 Å². Its differences between related molecules are 38% off, and 10 of the 11 that are clearly not zero have the right sign. On those 13, BEB on G₀W₀'s levels is off by 22.7%, and misses the limits too. On 7 more (alcohols, oxides of nitrogen and C2H2), which are too few to judge, the two are off by 12.5% and 20.6%, or 16.1% and 19.5% with a rough value for SiMe4.", "The rates, and the cross sections away from the peak, aren't checked.", "On 240 measured photoelectron bands up to 20 eV, of 50 small closed-shell molecules with no metal (matched in order), G₀W₀ is off by a mean of 0.24 eV (1.6%) and at most 1.0 eV, which passes the limit of 3% that was set beforehand. On 58 measured first bands of closed shells, many with heavy atoms, G₀W₀ is off by a mean of 0.15 eV (1.3%) and at most 0.5 eV, which passes the limit of 3% that was set beforehand. Radicals' aren't checked.", "On 16 measured polarisabilities (of hydrides, halides, three metallocenes and OsO4), ωB97M-V is off by a mean of 0.31 Å³ (3.6%), which passes the limit of 6% that was set beforehand, as do its trends. It had no case like this one, so this counts as unchecked."], "vertical_ionisation_energy_eV": {"ωB97M-V": 8.08, "PBE0-D3(BJ)": 8.0, "r²SCAN-D4": 7.98, "B2GP-PLYP-D3(BJ)": 8.07, "CCSD(T)": 8.17}, "Hartree–Fock_orbitals_[binding_eV,kinetic_eV,electrons]": [[8.5, 18.1, 2, "moved to the ionisation energy"], [10.9, 23.8, 2], [11.9, 27.6, 2], [13.6, 28.4, 2], [13.9, 27.5, 2], [14.5, 30.7, 4], [15.6, 26.4, 4], [16.8, 23.7, 2], [17.2, 22.8, 2], [20.8, 27.4, 2], [23.1, 32.8, 2], [24.9, 25.8, 2], [27.8, 35.3, 2], [29.0, 28.6, 2], [305.8, 436.0, 8]], "BEB_cross_section_Å²": {"10 eV": 0.594, "12 eV": 1.32, "15 eV": 2.86, "20 eV": 6.28, "30 eV": 11.1, "50 eV": 14.9, "70 eV": 15.5, "100 eV": 14.8, "200 eV": 11.4, "500 eV": 6.54, "1000 eV": 3.92}, "its_peak": {"eV": 68, "Å²": 15.5}, "BEB_rate_coefficient_for_Maxwellian_electrons_m³_per_s": {"kT = 2 eV": {"value": 7.3e-16, "with_the_methods'_highest_and_lowest_ionisation_energies": [7e-16, 7.7e-16]}, "kT = 3 eV": {"value": 4.5e-15, "with_the_methods'_highest_and_lowest_ionisation_energies": [4.4e-15, 4.7e-15]}, "kT = 5 eV": {"value": 2.5e-14, "with_the_methods'_highest_and_lowest_ionisation_energies": [2.4e-14, 2.5e-14]}, "kT = 10 eV": {"value": 1.2e-13, "with_the_methods'_highest_and_lowest_ionisation_energies": [1.1e-13, 1.2e-13]}}, "on_G₀W₀'s_levels": {"G₀W₀_levels_[binding_eV,kinetic_eV,electrons,make-up]": [[8.2, 18.7, 2, "91% Se 4p"], [10.5, 24.9, 2, "51% Se 4p, 29% C 2p"], [11.4, 28.5, 2, "51% C 2p, 24% Se 4p"], [12.8, 28.8, 2, "53% C 2p, 44% H 1s"], [13.1, 28.0, 2, "52% C 2p, 45% H 1s"], [13.5, 31.1, 4, "72% C 2p, 21% H 1s"], [14.6, 26.9, 4, "63% C 2p, 28% H 1s"], [15.6, 23.9, 2, "64% C 2p, 26% H 1s"], [16.1, 22.9, 2, "64% C 2p, 28% H 1s"], [18.8, 29.7, 2, "28% C 2p, 27% H 1s"], [20.7, 33.6, 2, "38% C 2s, 35% H 1s"], [22.0, 26.4, 2, "30% Se 4s, 28% C 2s"], [24.3, 36.2, 2, "61% C 2s, 28% H 1s"], [25.1, 27.5, 2, "49% C 2s, 21% H 1s"], [279.8, 435.5, 8, "99% C 1s", "DFT's"]], "BEB_cross_section_Å²": {"10 eV": 0.539, "12 eV": 1.35, "15 eV": 3.23, "20 eV": 7.13, "30 eV": 12.5, "50 eV": 16.5, "70 eV": 17.0, "100 eV": 16.1, "200 eV": 12.3, "500 eV": 7.04, "1000 eV": 4.22}, "its_peak": {"eV": 66, "Å²": 17.0}, "BEB_rate_coefficient_for_Maxwellian_electrons_m³_per_s": {"kT = 2 eV": 7.5e-16, "kT = 3 eV": 4.9e-15, "kT = 5 eV": 2.7e-14, "kT = 10 eV": 1.3e-13}, "agreement": "Its first level, at 8.18 eV, is 1% above ωB97M-V's vertical ionisation energy. Its peak is 10% above that on Hartree–Fock's levels, and its rate at kT = 3 eV is 8% above theirs."}, "in_ωB97M-V": {"dipole_moment_D": 1.55, "mean_polarisability_Å³": 12.1}, "atoms_in_ωB97X-D3(BJ)_Å": "Se 0.000 0.000 0.000; C 0.044 -2.286 1.818; C 0.121 -0.766 1.782; H -0.876 -2.646 1.334; H 0.056 -2.652 2.858; H 0.900 -2.745 1.298; H 1.039 -0.396 2.262; H -0.725 -0.314 2.321; C 2.871 -0.531 -0.124; C 1.550 -0.847 -0.812; H 3.039 0.556 -0.074; H 2.893 -0.923 0.905; H 3.713 -0.989 -0.669; H 1.543 -0.472 -1.846; H 1.370 -1.931 -0.864", "run_times": ["ωB97X-D3(BJ) relaxations of a neutral species, with its vibrations, and its single points in four functionals and with spin–orbit coupling, and its ions at that structure, its Hartree–Fock orbitals and its dipole in small fields, in PySCF (15 atoms): 607 s on 4 vCPUs (AMD EPYC).", "ωB97X-D3(BJ) single points of a neutral and its cation, with the neutral's Hartree–Fock orbitals and G0W0 levels, in PySCF (15 atoms): 76 s on 4 vCPUs (AMD EPYC)."]}